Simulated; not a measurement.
{"formula": "Co6GaAl5", "space_group": "Cmmm", "property": "vacancy", "of": {"defect": "Co vacancy", "site": ["Co", "4k", 0, 0, 0.2498], "charge": 0}, "method": {"name": "r²SCAN supercell, relaxed in a fixed cell", "program": "dft", "known_error": "In 25 pure metals the vacancy's energy was 0.3 eV from the measured one on average and up to 1.1 eV off; no alloy or metallic compound was checked, and of magnetic compounds only two oxides, whose O vacancies were 0.3 and 0.9 eV too high."}, "notes": ["It is in an antiferromagnetic supercell of 96 atoms that repeats every 10.3 Å.", "In the compound the chemical potential of Co is at most its element's, and wherever it is lower, the vacancy costs less by as much.", "An element's sites are numbered in the order in which the structure lists them.", "The remaining notes are on the crystal's structure and ground state.", "r²SCAN can give a metal moments that are too large, or that the real one lacks, and can choose the wrong order."], "caution": "The crystal's structure or ground state is in some doubt; see the notes after the results.", "structure": {"cell": {"a": 4.032, "b": 12.099, "c": 5.622}, "sites": [["Co", "4k", 0, 0, 0.2498], ["Co", "8n", 0, 0.3334, 0.2501], ["Ga", "2b", 0.5, 0, 0], ["Al", "2c", 0.5, 0, 0.5], ["Al", "4i", 0, 0.1678, 0], ["Al", "4j", 0, 0.1669, 0.5]], "relaxed_in": "r²SCAN", "starting_structure": "a calculated one from the Alexandria database"}, "values": {"formation_energy_with_its_atom_put_in_its_element_eV": 1.05, "the_same_with_no_atom_moved_eV": 1.26, "element_as": "ferromagnetic fcc Co (space group Fm-3m, lower in r²SCAN than its usual form)", "change_of_net_moment_muB": 1.2}, "ground_state": {"method": "r²SCAN", "program": "dft", "energy_above_hull_meV_per_atom": 0, "magnetic_order": "antiferromagnetic"}, "notes_on_the_results": {"notes": ["Of the sites that DFT relaxed, the cheapest is Co1.", "Relaxing moves the nearest atoms: 2 Ga by 0.09 Å inwards; 6 Al by 0.06 Å inwards; 6 Co by 0.04 Å outwards.", "A learned potential (PET-OMat) gave DFT its first guesses, and found no other low minimum by pushing the atoms around this vacancy. Also relaxed: Co2, 0.10 eV higher (its largest move is Ga's 0.10 Å).", "The remaining notes are on the crystal's structure and ground state.", "In its magnetic order, a distortion strains the crystal by up to 1.5%, which is averaged out in the structure that is given."]}, "run_times": {"this_property": ["The learned potential PET-OMat, relaxations of a supercell with a vacancy (95 atoms, 2 defect positions): 41 s on 16 vCPUs (AMD EPYC).", "r²SCAN relaxation in a fixed cell, 3 runs (18 k-points, spin-polarised, 4 steps): from 4.0 min (96 atoms) to 9.0 min (95 atoms) on 16 vCPUs (Intel Xeon), summing to 19 min.", "r²SCAN single point, 5 runs (spin-polarised): from 14 s (24 atoms, 72 k-points) to 38 min (95 atoms, 144 k-points) on 16 vCPUs (Intel Xeon), summing to 50 min.", "r²SCAN single point (95 atoms, 144 k-points, spin-polarised): 16 min on 32 vCPUs (Intel Xeon).", "Together these used 27 vCPU-hours.", "Its runs, timed or not, include those on the perfect crystal, but not any shared ones behind its element's energy."]}}